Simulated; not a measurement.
{"material": "I in Ti", "family": "solutes and basal stacking faults in ruthenium and titanium", "design": {"metal": "Ti", "solute": "I"}, "subject": "A solute's effect on the basal stacking fault I₂ of an hcp metal", "method": "The DFT code: r²SCAN with PAW at 420 eV and Gaussian smearing of 0.2 eV, extrapolated to none. Periodic stacks of six basal layers of four atoms, with and without the intrinsic fault I₂, have their atoms relaxed in a fixed cell, on a mesh of 17×17×6 k-points in Ru and 15×15×6 in Ti. A solute's volume comes from the stress in a crystal of 96 atoms, which the learned potential PET-OMat (for Ru) or PET-MAD (for Ti) relaxes first. V, Cr, Mn, Fe and Co are given a starting spin. If that potential finds that a rattle lowers any stack with the solute, all four start from its rattled minima, on a coarser mesh.", "check_against_measurements": {"summary": "No measured slope was found for any hcp metal, so the checks are on others. Five solutes' slopes in Cu and Ag were off by 60% of their size, and the ratio between two pure fcc metals' faults by about 30%. A sixth slope, of Mg in Al (Kritzinger 1967), whose measured change is within its own error, was missed by 36 mJ/m² for each at.%. The one hcp metal with a measured fault, Co, came out with the wrong sign (−75 mJ/m², against 27, Korner 1983), and so isn't offered.", "properties": {"slope of the stacking-fault energy": {"bar": "unchecked", "least_change_taken_as_resolved": "20 mJ/m² per at.%"}}}, "limits": "All is at 0 K. The solute takes the place of a metal atom and lies at random, so it doesn't gather at the fault, and whether it would dissolve or precipitate isn't tested. Each solute has six images of itself two bond lengths away in its layer, with their spins parallel, and the slope is that between 0 and 4.2 at.%. A solute with spin starts from one state in each cell, and no lower one is sought.", "values": [{"property": "volume that one dissolved atom adds", "value": 3.885, "unit": "Å³"}, {"property": "stacking-fault energy of the pure metal", "value": 349.498, "unit": "mJ/m²"}, {"property": "slope of the stacking-fault energy", "value": -31.774, "unit": "mJ/m² per at.%"}], "report": "Ti is hcp here, with a = 2.935 Å, c = 4.637 Å and a bulk modulus of 118 GPa.\nIn the grain, I (in place of one Ti, 12 neighbours at 2.93–2.97 Å and the next at 4.16) changes the volume by +3.88 Å³, or +22% of one Ti atom's. The learned potential PET-MAD relaxed that cell, and r²SCAN relaxed it further.\nAt 0 K, the intrinsic stacking fault of pure Ti costs 349.5 mJ/m². With I as a quarter of the first, second or third layer from the fault, it costs 88.6, 245.5 or 317.2. Their mean, 217.1, stands for a random solution of 4.2 at.%, at that solution's own volume, so each at.% changes the fault's energy by -31.77 mJ/m².", "cells": [{"cell": "clean grain", "k_mesh": [5, 5, 4], "energy_eV": -240419.26746947475, "stress_GPa": [[-0.0823, -0.0, 0.0], [-0.0, -0.0823, 0.0], [0.0, 0.0, -0.0944]], "total_site_moment_bohr_magnetons": 0.0, "start_made_by": "the ideal lattice", "start_angstrom": {"symbols": ["Ti", "Ti", "Ti", "Ti", "Ti", "Ti", "Ti", "Ti", "Ti", "Ti", "Ti", "Ti", "Ti", "Ti", "Ti", "Ti", "Ti", "Ti", "Ti", "Ti", "Ti", "Ti", "Ti", "Ti", "Ti", "Ti", "Ti", "Ti", "Ti", "Ti", "Ti", "Ti", "Ti", "Ti", "Ti", "Ti", "Ti", "Ti", "Ti", "Ti", "Ti", "Ti", "Ti", "Ti", "Ti", "Ti", "Ti", "Ti", "Ti", "Ti", "Ti", "Ti", "Ti", "Ti", "Ti", "Ti", "Ti", "Ti", "Ti", "Ti", "Ti", "Ti", "Ti", "Ti", "Ti", "Ti", "Ti", "Ti", "Ti", "Ti", "Ti", "Ti", "Ti", "Ti", "Ti", "Ti", "Ti", "Ti", "Ti", "Ti", "Ti", "Ti", "Ti", "Ti", "Ti", "Ti", "Ti", "Ti", "Ti", "Ti", "Ti", "Ti", "Ti", "Ti", "Ti", "Ti"], "cell": [[11.7404, 0.0, 0.0], [-5.8702, 10.167485, 0.0], [0.0, 0.0, 13.9107]], "positions": [[0.0, 0.0, 0.0], [0.0, 1.694581, 2.31845], [0.0, 0.0, 4.6369], [0.0, 1.694581, 6.95535], [0.0, 0.0, 9.2738], [0.0, 1.694581, 11.59225], [-1.46755, 2.541871, 0.0], [-1.46755, 4.236452, 2.31845], [-1.46755, 2.541871, 4.6369], [-1.46755, 4.236452, 6.95535], [-1.46755, 2.541871, 9.2738], [-1.46755, 4.236452, 11.59225], [-2.9351, 5.083742, 0.0], [-2.9351, 6.778323, 2.31845], [-2.9351, 5.083742, 4.6369], [-2.9351, 6.778323, 6.95535], [-2.9351, 5.083742, 9.2738], [-2.9351, 6.778323, 11.59225], [-4.40265, 7.625613, 0.0], [-4.40265, 9.320194, 2.31845], [-4.40265, 7.625613, 4.6369], [-4.40265, 9.320194, 6.95535], [-4.40265, 7.625613, 9.2738], [-4.40265, 9.320194, 11.59225], [2.9351, 0.0, 0.0], [2.9351, 1.694581, 2.31845], [2.9351, 0.0, 4.6369], [2.9351, 1.694581, 6.95535], [2.9351, 0.0, 9.2738], [2.9351, 1.694581, 11.59225], [1.46755, 2.541871, 0.0], [1.46755, 4.236452, 2.31845], [1.46755, 2.541871, 4.6369], [1.46755, 4.236452, 6.95535], [1.46755, 2.541871, 9.2738], [1.46755, 4.236452, 11.59225], [0.0, 5.083742, 0.0], [0.0, 6.778323, 2.31845], [0.0, 5.083742, 4.6369], [0.0, 6.778323, 6.95535], [0.0, 5.083742, 9.2738], [0.0, 6.778323, 11.59225], [-1.46755, 7.625613, 0.0], [-1.46755, 9.320194, 2.31845], [-1.46755, 7.625613, 4.6369], [-1.46755, 9.320194, 6.95535], [-1.46755, 7.625613, 9.2738], [-1.46755, 9.320194, 11.59225], [5.8702, 0.0, 0.0], [5.8702, 1.694581, 2.31845], [5.8702, 0.0, 4.6369], [5.8702, 1.694581, 6.95535], [5.8702, 0.0, 9.2738], [5.8702, 1.694581, 11.59225], [4.40265, 2.541871, 0.0], [4.40265, 4.236452, 2.31845], [4.40265, 2.541871, 4.6369], [4.40265, 4.236452, 6.95535], [4.40265, 2.541871, 9.2738], [4.40265, 4.236452, 11.59225], [2.9351, 5.083742, 0.0], [2.9351, 6.778323, 2.31845], [2.9351, 5.083742, 4.6369], [2.9351, 6.778323, 6.95535], [2.9351, 5.083742, 9.2738], [2.9351, 6.778323, 11.59225], [1.46755, 7.625613, 0.0], [1.46755, 9.320194, 2.31845], [1.46755, 7.625613, 4.6369], [1.46755, 9.320194, 6.95535], [1.46755, 7.625613, 9.2738], [1.46755, 9.320194, 11.59225], [8.8053, 0.0, 0.0], [8.8053, 1.694581, 2.31845], [8.8053, 0.0, 4.6369], [8.8053, 1.694581, 6.95535], [8.8053, 0.0, 9.2738], [8.8053, 1.694581, 11.59225], [7.33775, 2.541871, 0.0], [7.33775, 4.236452, 2.31845], [7.33775, 2.541871, 4.6369], [7.33775, 4.236452, 6.95535], [7.33775, 2.541871, 9.2738], [7.33775, 4.236452, 11.59225], [5.8702, 5.083742, 0.0], [5.8702, 6.778323, 2.31845], [5.8702, 5.083742, 4.6369], [5.8702, 6.778323, 6.95535], [5.8702, 5.083742, 9.2738], [5.8702, 6.778323, 11.59225], [4.40265, 7.625613, 0.0], [4.40265, 9.320194, 2.31845], [4.40265, 7.625613, 4.6369], [4.40265, 9.320194, 6.95535], [4.40265, 7.625613, 9.2738], [4.40265, 9.320194, 11.59225]]}, "relaxed_by_dft_angstrom": {"symbols": ["Ti", "Ti", "Ti", "Ti", "Ti", "Ti", "Ti", "Ti", "Ti", "Ti", "Ti", "Ti", "Ti", "Ti", "Ti", "Ti", "Ti", "Ti", "Ti", "Ti", "Ti", "Ti", "Ti", "Ti", "Ti", "Ti", "Ti", "Ti", "Ti", "Ti", "Ti", "Ti", "Ti", "Ti", "Ti", "Ti", "Ti", "Ti", "Ti", "Ti", "Ti", "Ti", "Ti", "Ti", "Ti", "Ti", "Ti", "Ti", "Ti", "Ti", "Ti", "Ti", "Ti", "Ti", "Ti", "Ti", "Ti", "Ti", "Ti", "Ti", "Ti", "Ti", "Ti", "Ti", "Ti", "Ti", "Ti", "Ti", "Ti", "Ti", "Ti", "Ti", "Ti", "Ti", "Ti", "Ti", "Ti", "Ti", "Ti", "Ti", "Ti", "Ti", "Ti", "Ti", "Ti", "Ti", "Ti", "Ti", "Ti", "Ti", "Ti", "Ti", "Ti", "Ti", "Ti", "Ti"], "cell": [[11.7404, 0.0, 0.0], [-5.8702, 10.167485, 0.0], [0.0, 0.0, 13.9107]], "positions": [[-0.0, -0.0, -0.0], [0.0, 1.694581, 2.31845], [-0.0, -0.0, 4.6369], [0.0, 1.694581, 6.95535], [-0.0, -0.0, 9.2738], [0.0, 1.694581, 11.59225], [-1.46755, 2.541871, -0.0], [-1.46755, 4.236452, 2.31845], [-1.46755, 2.541871, 4.6369], [-1.46755, 4.236452, 6.95535], [-1.46755, 2.541871, 9.2738], [-1.46755, 4.236452, 11.59225], [-2.9351, 5.083742, -0.0], [-2.9351, 6.778323, 2.31845], [-2.9351, 5.083742, 4.6369], [-2.9351, 6.778323, 6.95535], [-2.9351, 5.083742, 9.2738], [-2.9351, 6.778323, 11.59225], [-4.40265, 7.625613, -0.0], [-4.40265, 9.320194, 2.31845], [-4.40265, 7.625613, 4.6369], [-4.40265, 9.320194, 6.95535], [-4.40265, 7.625613, 9.2738], [-4.40265, 9.320194, 11.59225], [2.9351, -0.0, -0.0], [2.9351, 1.694581, 2.31845], [2.9351, -0.0, 4.6369], [2.9351, 1.694581, 6.95535], [2.9351, -0.0, 9.2738], [2.9351, 1.694581, 11.59225], [1.46755, 2.541871, -0.0], [1.46755, 4.236452, 2.31845], [1.46755, 2.541871, 4.6369], [1.46755, 4.236452, 6.95535], [1.46755, 2.541871, 9.2738], [1.46755, 4.236452, 11.59225], [-0.0, 5.083742, -0.0], [-0.0, 6.778323, 2.31845], [-0.0, 5.083742, 4.6369], [-0.0, 6.778323, 6.95535], [-0.0, 5.083742, 9.2738], [-0.0, 6.778323, 11.59225], [-1.46755, 7.625613, -0.0], [-1.46755, 9.320194, 2.31845], [-1.46755, 7.625613, 4.6369], [-1.46755, 9.320194, 6.95535], [-1.46755, 7.625613, 9.2738], [-1.46755, 9.320194, 11.59225], [5.8702, -0.0, -0.0], [5.8702, 1.694581, 2.31845], [5.8702, -0.0, 4.6369], [5.8702, 1.694581, 6.95535], [5.8702, -0.0, 9.2738], [5.8702, 1.694581, 11.59225], [4.40265, 2.541871, -0.0], [4.40265, 4.236452, 2.31845], [4.40265, 2.541871, 4.6369], [4.40265, 4.236452, 6.95535], [4.40265, 2.541871, 9.2738], [4.40265, 4.236452, 11.59225], [2.9351, 5.083742, -0.0], [2.9351, 6.778323, 2.31845], [2.9351, 5.083742, 4.6369], [2.9351, 6.778323, 6.95535], [2.9351, 5.083742, 9.2738], [2.9351, 6.778323, 11.59225], [1.46755, 7.625613, -0.0], [1.46755, 9.320194, 2.31845], [1.46755, 7.625613, 4.6369], [1.46755, 9.320194, 6.95535], [1.46755, 7.625613, 9.2738], [1.46755, 9.320194, 11.59225], [8.8053, -0.0, -0.0], [8.8053, 1.694581, 2.31845], [8.8053, -0.0, 4.6369], [8.8053, 1.694581, 6.95535], [8.8053, -0.0, 9.2738], [8.8053, 1.694581, 11.59225], [7.33775, 2.541871, -0.0], [7.33775, 4.236452, 2.31845], [7.33775, 2.541871, 4.6369], [7.33775, 4.236452, 6.95535], [7.33775, 2.541871, 9.2738], [7.33775, 4.236452, 11.59225], [5.8702, 5.083742, -0.0], [5.8702, 6.778323, 2.31845], [5.8702, 5.083742, 4.6369], [5.8702, 6.778323, 6.95535], [5.8702, 5.083742, 9.2738], [5.8702, 6.778323, 11.59225], [4.40265, 7.625613, -0.0], [4.40265, 9.320194, 2.31845], [4.40265, 7.625613, 4.6369], [4.40265, 9.320194, 6.95535], [4.40265, 7.625613, 9.2738], [4.40265, 9.320194, 11.59225]]}}, {"cell": "grain with one I", "site": "in place of one Ti, 12 neighbours at 2.93–2.97 Å and the next at 4.16", "energy_from_the_grain_eV": 0.0, "k_mesh": [5, 5, 4], "energy_eV": -245441.85171381844, "stress_GPa": [[-0.2769, -0.0, -0.0], [-0.0, -0.2769, -0.0], [-0.0, -0.0, -0.5299]], "total_site_moment_bohr_magnetons": 0.0, "start_made_by": "relaxation in the learned potential PET-MAD", "start_angstrom": {"symbols": ["I", "Ti", "Ti", "Ti", "Ti", "Ti", "Ti", "Ti", "Ti", "Ti", "Ti", "Ti", "Ti", "Ti", "Ti", "Ti", "Ti", "Ti", "Ti", "Ti", "Ti", "Ti", "Ti", "Ti", "Ti", "Ti", "Ti", "Ti", "Ti", "Ti", "Ti", "Ti", "Ti", "Ti", "Ti", "Ti", "Ti", "Ti", "Ti", "Ti", "Ti", "Ti", "Ti", "Ti", "Ti", "Ti", "Ti", "Ti", "Ti", "Ti", "Ti", "Ti", "Ti", "Ti", "Ti", "Ti", "Ti", "Ti", "Ti", "Ti", "Ti", "Ti", "Ti", "Ti", "Ti", "Ti", "Ti", "Ti", "Ti", "Ti", "Ti", "Ti", "Ti", "Ti", "Ti", "Ti", "Ti", "Ti", "Ti", "Ti", "Ti", "Ti", "Ti", "Ti", "Ti", "Ti", "Ti", "Ti", "Ti", "Ti", "Ti", "Ti", "Ti", "Ti", "Ti", "Ti"], "cell": [[11.7404, 0.0, 0.0], [-5.8702, 10.167485, 0.0], [0.0, 0.0, 13.9107]], "positions": [[0.000944, 0.003896, 0.004883], [0.000944, 1.724956, 2.358424], [0.000944, 0.003896, 4.617323], [0.000944, 1.690351, 6.960233], [0.000944, 0.003896, 9.303143], [0.000944, 1.724956, 11.562042], [-1.515496, 2.569949, 0.004883], [-1.469464, 4.232762, 2.325015], [-1.461619, 2.547655, 4.649621], [-1.462457, 4.244873, 6.960233], [-1.461619, 2.547655, 9.270845], [-1.469464, 4.232762, 11.595451], [-2.922228, 5.094525, 0.004883], [-2.942155, 6.783537, 2.325015], [-2.93922, 5.084715, 4.639967], [-2.928163, 6.78355, 6.960233], [-2.93922, 5.084715, 9.280499], [-2.942155, 6.783537, 11.595451], [-4.405209, 7.575079, 0.004883], [-4.378774, 9.310851, 2.358424], [-4.397578, 7.632884, 4.649621], [-4.408743, 9.328153, 6.960233], [-4.397578, 7.632884, 9.270845], [-4.378774, 9.310851, 11.562042], [2.981431, 0.034145, 0.004883], [2.962117, 1.71353, 2.360867], [2.935186, -0.001367, 4.649621], [2.938299, 1.699779, 6.960233], [2.935186, -0.001367, 9.270845], [2.962117, 1.71353, 11.559599], [1.517384, 2.569949, 0.004883], [1.471352, 4.232762, 2.325015], [1.463507, 2.547655, 4.649621], [1.464345, 4.244873, 6.960233], [1.463507, 2.547655, 9.270845], [1.471352, 4.232762, 11.595451], [0.000944, 5.06638, 0.004883], [0.000944, 6.782219, 2.307604], [0.000944, 5.091124, 4.636618], [0.000944, 6.782219, 6.960233], [0.000944, 5.091124, 9.283848], [0.000944, 6.782219, 11.612862], [-1.485017, 7.640139, 0.004883], [-1.471746, 9.330359, 2.325015], [-1.463587, 7.627767, 4.636618], [-1.464762, 9.318235, 6.960233], [-1.463587, 7.627767, 9.283848], [-1.471746, 9.330359, 11.595451], [5.871144, -0.009877, 0.004883], [5.871144, 1.699919, 2.317472], [5.871144, 0.009743, 4.639967], [5.871144, 1.694581, 6.960233], [5.871144, 0.009743, 9.280499], [5.871144, 1.699919, 11.602994], [4.393781, 2.540101, 0.004883], [4.404843, 4.239627, 2.317472], [4.410226, 2.549596, 4.650436], [4.40022, 4.242296, 6.960233], [4.410226, 2.549596, 9.27003], [4.404843, 4.239627, 11.602994], [2.924116, 5.094525, 0.004883], [2.944043, 6.783537, 2.325015], [2.941108, 5.084715, 4.639967], [2.930051, 6.78355, 6.960233], [2.941108, 5.084715, 9.280499], [2.944043, 6.783537, 11.595451], [1.486905, 7.640139, 0.004883], [1.473634, 9.330359, 2.325015], [1.465475, 7.627767, 4.636618], [1.46665, 9.318235, 6.960233], [1.465475, 7.627767, 9.283848], [1.473634, 9.330359, 11.595451], [8.760857, 0.034145, 0.004883], [8.780171, 1.71353, 2.360867], [8.807102, -0.001367, 4.649621], [8.803989, 1.699779, 6.960233], [8.807102, -0.001367, 9.270845], [8.780171, 1.71353, 11.559599], [7.348507, 2.540101, 0.004883], [7.337445, 4.239627, 2.317472], [7.332063, 2.549596, 4.650436], [7.342068, 4.242296, 6.960233], [7.332063, 2.549596, 9.27003], [7.337445, 4.239627, 11.602994], [5.871144, 5.09897, 0.004883], [5.871144, 6.752113, 2.360867], [5.871144, 5.079981, 4.650436], [5.871144, 6.779616, 6.960233], [5.871144, 5.079981, 9.27003], [5.871144, 6.752113, 11.559599], [4.407097, 7.575079, 0.004883], [4.380663, 9.310851, 2.358424], [4.399466, 7.632884, 4.649621], [4.410631, 9.328153, 6.960233], [4.399466, 7.632884, 9.270845], [4.380663, 9.310851, 11.562042]]}, "relaxed_by_dft_angstrom": {"symbols": ["I", "Ti", "Ti", "Ti", "Ti", "Ti", "Ti", "Ti", "Ti", "Ti", "Ti", "Ti", "Ti", "Ti", "Ti", "Ti", "Ti", "Ti", "Ti", "Ti", "Ti", "Ti", "Ti", "Ti", "Ti", "Ti", "Ti", "Ti", "Ti", "Ti", "Ti", "Ti", "Ti", "Ti", "Ti", "Ti", "Ti", "Ti", "Ti", "Ti", "Ti", "Ti", "Ti", "Ti", "Ti", "Ti", "Ti", "Ti", "Ti", "Ti", "Ti", "Ti", "Ti", "Ti", "Ti", "Ti", "Ti", "Ti", "Ti", "Ti", "Ti", "Ti", "Ti", "Ti", "Ti", "Ti", "Ti", "Ti", "Ti", "Ti", "Ti", "Ti", "Ti", "Ti", "Ti", "Ti", "Ti", "Ti", "Ti", "Ti", "Ti", "Ti", "Ti", "Ti", "Ti", "Ti", "Ti", "Ti", "Ti", "Ti", "Ti", "Ti", "Ti", "Ti", "Ti", "Ti"], "cell": [[11.7404, 0.0, 0.0], [-5.8702, 10.167485, 0.0], [0.0, 0.0, 13.9107]], "positions": [[0.000944, 0.003896, 0.004883], [0.000944, 1.728858, 2.372426], [0.000944, 0.003896, 4.628944], [0.000944, 1.687463, 6.960233], [0.000944, 0.003896, 9.291522], [0.000944, 1.728858, 11.54804], [-1.507775, 2.562688, 0.004883], [-1.472729, 4.225185, 2.331724], [-1.460662, 2.547335, 4.646541], [-1.465502, 4.245408, 6.960233], [-1.460662, 2.547335, 9.273925], [-1.472729, 4.225185, 11.588742], [-2.922165, 5.094562, 0.004883], [-2.950349, 6.784498, 2.331724], [-2.937805, 5.085532, 4.643242], [-2.929222, 6.780646, 6.960233], [-2.937805, 5.085532, 9.277224], [-2.950349, 6.784498, 11.588742], [-4.407636, 7.585396, 0.004883], [-4.375395, 9.3089, 2.372426], [-4.397376, 7.633873, 4.646541], [-4.411244, 9.329597, 6.960233], [-4.397376, 7.633873, 9.273925], [-4.375395, 9.3089, 11.54804], [2.971283, 0.031089, 0.004883], [2.973502, 1.720103, 2.358129], [2.93443, -0.002035, 4.646541], [2.931976, 1.696128, 6.960233], [2.93443, -0.002035, 9.273925], [2.973502, 1.720103, 11.562337], [1.509663, 2.562688, 0.004883], [1.474617, 4.225185, 2.331724], [1.46255, 2.547335, 4.646541], [1.46739, 4.245408, 6.960233], [1.46255, 2.547335, 9.273925], [1.474617, 4.225185, 11.588742], [0.000944, 5.072972, 0.004883], [0.000944, 6.782219, 2.309248], [0.000944, 5.094482, 4.636157], [0.000944, 6.782219, 6.960233], [0.000944, 5.094482, 9.284309], [0.000944, 6.782219, 11.611218], [-1.479307, 7.636843, 0.004883], [-1.476676, 9.336974, 2.331724], [-1.460679, 7.626088, 4.636157], [-1.462776, 9.320604, 6.960233], [-1.460679, 7.626088, 9.284309], [-1.476676, 9.336974, 11.588742], [5.871144, -0.00995, 0.004883], [5.871144, 1.713033, 2.323635], [5.871144, 0.008109, 4.643242], [5.871144, 1.692499, 6.960233], [5.871144, 0.008109, 9.277224], [5.871144, 1.713033, 11.596831], [4.410024, 2.54948, 0.004883], [4.4162, 4.23307, 2.323635], [4.41102, 2.550055, 4.653692], [4.398418, 4.243337, 6.960233], [4.41102, 2.550055, 9.266774], [4.4162, 4.23307, 11.596831], [2.924053, 5.094562, 0.004883], [2.952237, 6.784498, 2.331724], [2.939693, 5.085532, 4.643242], [2.93111, 6.780646, 6.960233], [2.939693, 5.085532, 9.277224], [2.952237, 6.784498, 11.588742], [1.481196, 7.636843, 0.004883], [1.478564, 9.336974, 2.331724], [1.462567, 7.626088, 4.636157], [1.464664, 9.320604, 6.960233], [1.462567, 7.626088, 9.284309], [1.478564, 9.336974, 11.588742], [8.771005, 0.031089, 0.004883], [8.768786, 1.720103, 2.358129], [8.807858, -0.002035, 4.646541], [8.810312, 1.696128, 6.960233], [8.807858, -0.002035, 9.273925], [8.768786, 1.720103, 11.562337], [7.332264, 2.54948, 0.004883], [7.326088, 4.23307, 2.323635], [7.331268, 2.550055, 4.653692], [7.343871, 4.243337, 6.960233], [7.331268, 2.550055, 9.266774], [7.326088, 4.23307, 11.596831], [5.871144, 5.080214, 0.004883], [5.871144, 6.738966, 2.358129], [5.871144, 5.079063, 4.653692], [5.871144, 6.786917, 6.960233], [5.871144, 5.079063, 9.266774], [5.871144, 6.738966, 11.562337], [4.409524, 7.585396, 0.004883], [4.377283, 9.3089, 2.372426], [4.399264, 7.633873, 4.646541], [4.413132, 9.329597, 6.960233], [4.399264, 7.633873, 9.273925], [4.377283, 9.3089, 11.54804]]}}, {"cell": "close-packed stack, pure, with no fault", "k_mesh": [15, 15, 6], "energy_eV": -60104.81700104462, "stress_GPa": [[-0.0911, -0.0, 0.0], [-0.0, -0.0911, 0.0], [0.0, 0.0, -0.0926]], "total_site_moment_bohr_magnetons": 0.0, "start_made_by": "the ideal lattice", "start_angstrom": {"symbols": ["Ti", "Ti", "Ti", "Ti", "Ti", "Ti", "Ti", "Ti", "Ti", "Ti", "Ti", "Ti", "Ti", "Ti", "Ti", "Ti", "Ti", "Ti", "Ti", "Ti", "Ti", "Ti", "Ti", "Ti"], "cell": [[5.87, 0.0, 0.0], [2.935, 5.083569, 0.0], [0.0, 0.0, 13.911]], "positions": [[0.0, 0.0, 0.0], [7.3375, 4.236308, 2.3185], [1.4675, 2.541785, 0.0], [5.87, 1.694523, 2.3185], [2.935, 0.0, 0.0], [4.4025, 4.236308, 2.3185], [4.4025, 2.541785, 0.0], [2.935, 1.694523, 2.3185], [0.0, 0.0, 4.637], [7.3375, 4.236308, 6.9555], [1.4675, 2.541785, 4.637], [5.87, 1.694523, 6.9555], [2.935, 0.0, 4.637], [4.4025, 4.236308, 6.9555], [4.4025, 2.541785, 4.637], [2.935, 1.694523, 6.9555], [0.0, 0.0, 9.274], [7.3375, 4.236308, 11.5925], [1.4675, 2.541785, 9.274], [5.87, 1.694523, 11.5925], [2.935, 0.0, 9.274], [4.4025, 4.236308, 11.5925], [4.4025, 2.541785, 9.274], [2.935, 1.694523, 11.5925]]}, "relaxed_by_dft_angstrom": {"symbols": ["Ti", "Ti", "Ti", "Ti", "Ti", "Ti", "Ti", "Ti", "Ti", "Ti", "Ti", "Ti", "Ti", "Ti", "Ti", "Ti", "Ti", "Ti", "Ti", "Ti", "Ti", "Ti", "Ti", "Ti"], "cell": [[5.87, 0.0, 0.0], [2.935, 5.083569, 0.0], [0.0, 0.0, 13.911]], "positions": [[-0.0, 0.0, 0.0], [7.3375, 4.236308, 2.3185], [1.4675, 2.541785, 0.0], [5.87, 1.694523, 2.3185], [2.935, 0.0, 0.0], [4.4025, 4.236308, 2.3185], [4.4025, 2.541785, 0.0], [2.935, 1.694523, 2.3185], [-0.0, 0.0, 4.637], [7.3375, 4.236308, 6.9555], [1.4675, 2.541785, 4.637], [5.87, 1.694523, 6.9555], [2.935, 0.0, 4.637], [4.4025, 4.236308, 6.9555], [4.4025, 2.541785, 4.637], [2.935, 1.694523, 6.9555], [-0.0, 0.0, 9.274], [7.3375, 4.236308, 11.5925], [1.4675, 2.541785, 9.274], [5.87, 1.694523, 11.5925], [2.935, 0.0, 9.274], [4.4025, 4.236308, 11.5925], [4.4025, 2.541785, 9.274], [2.935, 1.694523, 11.5925]]}}, {"cell": "close-packed stack, pure, with a fault", "k_mesh": [15, 15, 6], "energy_eV": -60104.166062664975, "stress_GPa": [[0.0061, 0.0, -0.0003], [0.0, 0.0061, 0.0002], [-0.0003, 0.0002, -1.2946]], "total_site_moment_bohr_magnetons": 0.0, "start_made_by": "the ideal lattice", "start_angstrom": {"symbols": ["Ti", "Ti", "Ti", "Ti", "Ti", "Ti", "Ti", "Ti", "Ti", "Ti", "Ti", "Ti", "Ti", "Ti", "Ti", "Ti", "Ti", "Ti", "Ti", "Ti", "Ti", "Ti", "Ti", "Ti"], "cell": [[5.87, 0.0, 0.0], [2.935, 5.083569, 0.0], [-1.4675, 0.847262, 13.911]], "positions": [[0.0, 0.0, 0.0], [7.3375, 4.236308, 2.3185], [1.4675, 2.541785, 0.0], [5.87, 1.694523, 2.3185], [2.935, 0.0, 0.0], [4.4025, 4.236308, 2.3185], [4.4025, 2.541785, 0.0], [2.935, 1.694523, 2.3185], [2.935, 5.083569, 4.637], [1.4675, 4.236308, 6.9555], [1.4675, 2.541785, 4.637], [-0.0, 1.694523, 6.9555], [5.87, 5.083569, 4.637], [4.4025, 4.236308, 6.9555], [4.4025, 2.541785, 4.637], [2.935, 1.694523, 6.9555], [2.935, 5.083569, 9.274], [1.4675, 4.236308, 11.5925], [1.4675, 2.541785, 9.274], [-0.0, 1.694523, 11.5925], [5.87, 5.083569, 9.274], [4.4025, 4.236308, 11.5925], [4.4025, 2.541785, 9.274], [2.935, 1.694523, 11.5925]]}, "relaxed_by_dft_angstrom": {"symbols": ["Ti", "Ti", "Ti", "Ti", "Ti", "Ti", "Ti", "Ti", "Ti", "Ti", "Ti", "Ti", "Ti", "Ti", "Ti", "Ti", "Ti", "Ti", "Ti", "Ti", "Ti", "Ti", "Ti", "Ti"], "cell": [[5.87, 0.0, 0.0], [2.935, 5.083569, 0.0], [-1.4675, 0.847262, 13.911]], "positions": [[0.000113, -6.5e-05, 0.008602], [7.337815, 4.236126, 2.331054], [1.467613, 2.541719, 0.008602], [5.870315, 1.694342, 2.331054], [2.935113, -6.5e-05, 0.008602], [4.402815, 4.236126, 2.331054], [4.402613, 2.541719, 0.008602], [2.935315, 1.694342, 2.331054], [2.935317, 5.083386, 4.650367], [1.467183, 4.236491, 6.942133], [1.467817, 2.541601, 4.650367], [-0.000317, 1.694707, 6.942133], [5.870317, 5.083386, 4.650367], [4.402183, 4.236491, 6.942133], [4.402817, 2.541601, 4.650367], [2.934683, 1.694707, 6.942133], [2.934685, 5.083751, 9.261446], [1.467387, 4.236373, 11.583898], [1.467185, 2.541966, 9.261446], [-0.000113, 1.694589, 11.583898], [5.869685, 5.083751, 9.261446], [4.402387, 4.236373, 11.583898], [4.402185, 2.541966, 9.261446], [2.934887, 1.694589, 11.583898]]}}, {"cell": "close-packed stack, one I, with no fault", "k_mesh": [15, 15, 6], "energy_eV": -65127.51927022509, "stress_GPa": [[0.4322, -0.0, -0.0], [-0.0, 0.4322, -0.0], [-0.0, -0.0, -0.7346]], "total_site_moment_bohr_magnetons": 0.0, "start_made_by": "the ideal lattice", "start_angstrom": {"symbols": ["I", "Ti", "Ti", "Ti", "Ti", "Ti", "Ti", "Ti", "Ti", "Ti", "Ti", "Ti", "Ti", "Ti", "Ti", "Ti", "Ti", "Ti", "Ti", "Ti", "Ti", "Ti", "Ti", "Ti"], "cell": [[5.888, 0.0, 0.0], [2.944, 5.099158, 0.0], [0.0, 0.0, 13.953]], "positions": [[0.0, 0.0, 0.0], [7.36, 4.249298, 2.3255], [1.472, 2.549579, 0.0], [5.888, 1.699719, 2.3255], [2.944, 0.0, 0.0], [4.416, 4.249298, 2.3255], [4.416, 2.549579, 0.0], [2.944, 1.699719, 2.3255], [0.0, 0.0, 4.651], [7.36, 4.249298, 6.9765], [1.472, 2.549579, 4.651], [5.888, 1.699719, 6.9765], [2.944, 0.0, 4.651], [4.416, 4.249298, 6.9765], [4.416, 2.549579, 4.651], [2.944, 1.699719, 6.9765], [0.0, 0.0, 9.302], [7.36, 4.249298, 11.6275], [1.472, 2.549579, 9.302], [5.888, 1.699719, 11.6275], [2.944, 0.0, 9.302], [4.416, 4.249298, 11.6275], [4.416, 2.549579, 9.302], [2.944, 1.699719, 11.6275]]}, "relaxed_by_dft_angstrom": {"symbols": ["I", "Ti", "Ti", "Ti", "Ti", "Ti", "Ti", "Ti", "Ti", "Ti", "Ti", "Ti", "Ti", "Ti", "Ti", "Ti", "Ti", "Ti", "Ti", "Ti", "Ti", "Ti", "Ti", "Ti"], "cell": [[5.888, 0.0, 0.0], [2.944, 5.099158, 0.0], [0.0, 0.0, 13.953]], "positions": [[0.0, -0.0, -0.0], [7.322833, 4.22784, 2.376362], [1.491331, 2.538418, -0.0], [5.888, 1.742636, 2.376362], [2.944, 0.022322, -0.0], [4.453167, 4.22784, 2.376362], [4.396669, 2.538418, -0.0], [2.944, 1.699719, 2.440694], [0.0, -0.0, 4.626472], [7.374364, 4.257591, 6.9765], [1.460638, 2.556139, 4.670166], [5.888, 1.683133, 6.9765], [2.944, -0.01312, 4.670166], [4.401636, 4.257591, 6.9765], [4.427362, 2.556139, 4.670166], [2.944, 1.699719, 6.9765], [0.0, -0.0, 9.326528], [7.322833, 4.22784, 11.576638], [1.460638, 2.556139, 9.282834], [5.888, 1.742636, 11.576638], [2.944, -0.01312, 9.282834], [4.453167, 4.22784, 11.576638], [4.427362, 2.556139, 9.282834], [2.944, 1.699719, 11.512306]]}}, {"cell": "close-packed stack, one I in layer 1 from a fault", "k_mesh": [15, 15, 6], "energy_eV": -65127.35329566018, "stress_GPa": [[0.6644, 0.0106, -0.0031], [0.0106, 0.6766, 0.0018], [-0.0031, 0.0018, -1.2287]], "total_site_moment_bohr_magnetons": 0.0, "start_made_by": "the ideal lattice", "start_angstrom": {"symbols": ["I", "Ti", "Ti", "Ti", "Ti", "Ti", "Ti", "Ti", "Ti", "Ti", "Ti", "Ti", "Ti", "Ti", "Ti", "Ti", "Ti", "Ti", "Ti", "Ti", "Ti", "Ti", "Ti", "Ti"], "cell": [[5.888, 0.0, 0.0], [2.944, 5.099158, 0.0], [-1.472, 0.84986, 13.953]], "positions": [[0.0, 0.0, 0.0], [7.36, 4.249298, 2.3255], [1.472, 2.549579, 0.0], [5.888, 1.699719, 2.3255], [2.944, 0.0, 0.0], [4.416, 4.249298, 2.3255], [4.416, 2.549579, 0.0], [2.944, 1.699719, 2.3255], [2.944, 5.099158, 4.651], [1.472, 4.249298, 6.9765], [1.472, 2.549579, 4.651], [0.0, 1.699719, 6.9765], [5.888, 5.099158, 4.651], [4.416, 4.249298, 6.9765], [4.416, 2.549579, 4.651], [2.944, 1.699719, 6.9765], [2.944, 5.099158, 9.302], [1.472, 4.249298, 11.6275], [1.472, 2.549579, 9.302], [0.0, 1.699719, 11.6275], [5.888, 5.099158, 9.302], [4.416, 4.249298, 11.6275], [4.416, 2.549579, 9.302], [2.944, 1.699719, 11.6275]]}, "relaxed_by_dft_angstrom": {"symbols": ["I", "Ti", "Ti", "Ti", "Ti", "Ti", "Ti", "Ti", "Ti", "Ti", "Ti", "Ti", "Ti", "Ti", "Ti", "Ti", "Ti", "Ti", "Ti", "Ti", "Ti", "Ti", "Ti", "Ti"], "cell": [[5.888, 0.0, 0.0], [2.944, 5.099158, 0.0], [-1.472, 0.84986, 13.953]], "positions": [[-0.000348, 0.000201, -0.028587], [7.341184, 4.23792, 2.374099], [1.479022, 2.545524, 0.017709], [5.888446, 1.721703, 2.374099], [2.944328, 0.006156, 0.016859], [4.434207, 4.238786, 2.36963], [4.410832, 2.546216, 0.016859], [2.944195, 1.699607, 2.434707], [2.945204, 5.098462, 4.644908], [1.47723, 4.251778, 6.967833], [1.464158, 2.554106, 4.675373], [0.000467, 1.69395, 6.967833], [5.886897, 5.089352, 4.671401], [4.411008, 4.25218, 6.953787], [4.42394, 2.555437, 4.671401], [2.943391, 1.700071, 6.980273], [2.934125, 5.104859, 9.28334], [1.470642, 4.230428, 11.584356], [1.472912, 2.549052, 9.30701], [0.015663, 1.710331, 11.584356], [5.899543, 5.106026, 9.280689], [4.415953, 4.249325, 11.514201], [4.415823, 2.536149, 9.280689], [2.925175, 1.710588, 11.587176]]}}, {"cell": "close-packed stack, one I in layer 2 from a fault", "k_mesh": [15, 15, 6], "energy_eV": -65127.059140664045, "stress_GPa": [[0.4747, -0.0191, -0.0104], [-0.0191, 0.4527, 0.006], [-0.0104, 0.006, -1.3992]], "total_site_moment_bohr_magnetons": 0.0, "start_made_by": "the ideal lattice", "start_angstrom": {"symbols": ["Ti", "I", "Ti", "Ti", "Ti", "Ti", "Ti", "Ti", "Ti", "Ti", "Ti", "Ti", "Ti", "Ti", "Ti", "Ti", "Ti", "Ti", "Ti", "Ti", "Ti", "Ti", "Ti", "Ti"], "cell": [[5.888, 0.0, 0.0], [2.944, 5.099158, 0.0], [-1.472, 0.84986, 13.953]], "positions": [[0.0, 0.0, 0.0], [7.36, 4.249298, 2.3255], [1.472, 2.549579, 0.0], [5.888, 1.699719, 2.3255], [2.944, 0.0, 0.0], [4.416, 4.249298, 2.3255], [4.416, 2.549579, 0.0], [2.944, 1.699719, 2.3255], [2.944, 5.099158, 4.651], [1.472, 4.249298, 6.9765], [1.472, 2.549579, 4.651], [0.0, 1.699719, 6.9765], [5.888, 5.099158, 4.651], [4.416, 4.249298, 6.9765], [4.416, 2.549579, 4.651], [2.944, 1.699719, 6.9765], [2.944, 5.099158, 9.302], [1.472, 4.249298, 11.6275], [1.472, 2.549579, 9.302], [0.0, 1.699719, 11.6275], [5.888, 5.099158, 9.302], [4.416, 4.249298, 11.6275], [4.416, 2.549579, 9.302], [2.944, 1.699719, 11.6275]]}, "relaxed_by_dft_angstrom": {"symbols": ["Ti", "I", "Ti", "Ti", "Ti", "Ti", "Ti", "Ti", "Ti", "Ti", "Ti", "Ti", "Ti", "Ti", "Ti", "Ti", "Ti", "Ti", "Ti", "Ti", "Ti", "Ti", "Ti", "Ti"], "cell": [[5.888, 0.0, 0.0], [2.944, 5.099158, 0.0], [-1.472, 0.84986, 13.953]], "positions": [[0.019653, 0.015389, -0.039915], [7.361796, 4.248261, 2.302735], [1.468499, 2.524864, -0.039915], [5.875916, 1.706696, 2.344877], [2.919616, 0.014078, -0.042142], [4.419274, 4.230987, 2.342775], [4.415586, 2.549817, -0.098112], [2.961495, 1.706039, 2.342775], [2.974963, 5.116808, 4.701423], [1.472842, 4.248812, 6.9474], [1.472195, 2.513939, 4.701423], [0.010978, 1.693381, 6.985696], [5.857667, 5.116671, 4.699399], [4.415881, 4.260784, 6.982972], [4.417268, 2.548847, 4.764931], [2.933993, 1.69408, 6.982972], [2.935344, 5.097938, 9.287017], [1.462681, 4.254679, 11.622802], [1.468728, 2.557685, 9.287017], [-0.003151, 1.701539, 11.638441], [5.896527, 5.094235, 9.281899], [4.42239, 4.252405, 11.615795], [4.419354, 2.547642, 9.301937], [2.944504, 1.692632, 11.615795]]}}, {"cell": "close-packed stack, one I in layer 3 from a fault", "k_mesh": [15, 15, 6], "energy_eV": -65126.924842227614, "stress_GPa": [[0.6848, -0.0276, -0.013], [-0.0276, 0.6529, 0.0075], [-0.013, 0.0075, -1.8862]], "total_site_moment_bohr_magnetons": 0.0, "start_made_by": "the ideal lattice", "start_angstrom": {"symbols": ["Ti", "Ti", "Ti", "Ti", "Ti", "Ti", "Ti", "Ti", "I", "Ti", "Ti", "Ti", "Ti", "Ti", "Ti", "Ti", "Ti", "Ti", "Ti", "Ti", "Ti", "Ti", "Ti", "Ti"], "cell": [[5.888, 0.0, 0.0], [2.944, 5.099158, 0.0], [-1.472, 0.84986, 13.953]], "positions": [[0.0, 0.0, 0.0], [7.36, 4.249298, 2.3255], [1.472, 2.549579, 0.0], [5.888, 1.699719, 2.3255], [2.944, 0.0, 0.0], [4.416, 4.249298, 2.3255], [4.416, 2.549579, 0.0], [2.944, 1.699719, 2.3255], [2.944, 5.099158, 4.651], [1.472, 4.249298, 6.9765], [1.472, 2.549579, 4.651], [0.0, 1.699719, 6.9765], [5.888, 5.099158, 4.651], [4.416, 4.249298, 6.9765], [4.416, 2.549579, 4.651], [2.944, 1.699719, 6.9765], [2.944, 5.099158, 9.302], [1.472, 4.249298, 11.6275], [1.472, 2.549579, 9.302], [0.0, 1.699719, 11.6275], [5.888, 5.099158, 9.302], [4.416, 4.249298, 11.6275], [4.416, 2.549579, 9.302], [2.944, 1.699719, 11.6275]]}, "relaxed_by_dft_angstrom": {"symbols": ["Ti", "Ti", "Ti", "Ti", "Ti", "Ti", "Ti", "Ti", "I", "Ti", "Ti", "Ti", "Ti", "Ti", "Ti", "Ti", "Ti", "Ti", "Ti", "Ti", "Ti", "Ti", "Ti", "Ti"], "cell": [[5.888, 0.0, 0.0], [2.944, 5.099158, 0.0], [-1.472, 0.84986, 13.953]], "positions": [[0.003486, -0.002013, 0.047535], [7.316541, 4.220643, 2.291771], [1.459865, 2.556585, -0.019495], [5.891087, 1.751683, 2.291771], [2.944777, -0.019479, -0.012639], [4.461174, 4.223217, 2.296339], [4.433257, 2.558645, -0.012639], [2.941758, 1.701013, 2.219433], [2.938744, 5.102192, 4.649129], [1.438071, 4.225087, 7.015762], [1.488817, 2.539869, 4.667739], [0.004003, 1.741208, 7.015762], [5.884234, 5.123393, 4.666992], [4.453272, 4.227779, 7.007949], [4.393129, 2.540723, 4.666992], [2.941072, 1.70141, 7.079878], [2.941949, 5.100342, 9.262298], [1.485702, 4.270539, 11.619239], [1.46058, 2.556172, 9.319019], [-0.011544, 1.677233, 11.619239], [5.890499, 5.088049, 9.303496], [4.401598, 4.257613, 11.58527], [4.42687, 2.552969, 9.303496], [2.955059, 1.693334, 11.645665]]}}], "run_times": ["r²SCAN lattice constants in the DFT code (2 atoms): 86 s on 16 vCPUs (Intel Xeon).", "r²SCAN equation of state in the DFT code (2 atoms): 23 s on 16 vCPUs (Intel Xeon).", "vibrations with the learned potential PET-MAD (96 atoms): 45 s on 16 vCPUs (AMD EPYC).", "search for sites, and vibrations, with the learned potential PET-MAD (96 atoms): 84 s on 16 vCPUs (AMD EPYC).", "r²SCAN relaxation, 4 runs (24 to 96 atoms): 23 to 645 s each on 16 vCPUs (AMD EPYC, Intel Xeon).", "r²SCAN relaxation, 4 runs (24 atoms): 325 to 791 s each on 60 vCPUs (AMD EPYC).", "search for states of lower symmetry with the learned potential PET-MAD (24 atoms): 31 s on 16 vCPUs (AMD EPYC)."]}